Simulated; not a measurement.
{"formula": "Ca2NiIn3", "space_group": "Pmm2", "property": "orbital make-up of the electronic states", "method": {"name": "r²SCAN, with Löwdin's projections of the states", "program": "our DFT code", "known_error": "In our tests on 61 crystals, our DFT code and VASP agreed within 0.05 eV on a centre and 1 point on a share nine times in ten, but another choice of orbitals often changes a share by 10 to 60% of itself, and typically moves a centre by 0.1 eV, or by 0.3 for an early metal's d and 0.7 for a metal's p."}, "notes": ["Our DFT code projects the states on free atoms' orbitals, made orthogonal by Löwdin's method, and our own script averages over energy, so counts and shares are approximate.", "A shell's centre is the mean energy of the middle 80% of its filled states, over all its element's atoms, and its marks are the means around their 10% and 90% points. Its count includes its share of the bonds, so a formally empty shell has one too.", "Energies are from the Fermi level, and states are counted down to −12 eV, or −17 for In 5s and In 5p. A shell may have gaps between its marks, so its centre is a mean and needn't be a level. Weight in a distant band can pull a mark far out, and the centre too.", "Densities of states are of both spins, and are converged to about 5%, except beside narrow peaks and in dips. Those at the Fermi level are averaged over about 0.1 eV, so beside a steep edge they take in its tail.", "The rest of the states lies in shells that aren't named, such as most elements' outer s, or in no orbital, as between the atoms. Most metals' empty p shells aren't projected on, so their neighbours' counts and shares take in part of that weight.", "The empty d shell of Ca is projected on for the shares, and not for the counts.", "The d shell of Ca is wide enough to take in part of the neighbours' states, so its weight at the Fermi level can be too high.", "These states are calculated without spin–orbit coupling, which would split In 5p."], "structure": {"cell": {"a": 3.761, "b": 4.701, "c": 8.338}, "sites": [["Ca", "1a", 0, 0, 0], ["Ca", "1b", 0, 0.5, 0.4534], ["Ni", "1c", 0.5, 0, 0.2966], ["In", "1c", 0.5, 0, 0.6091], ["In", "1d", 0.5, 0.5, 0.1545], ["In", "1d", 0.5, 0.5, 0.805]], "relaxed_in": "r²SCAN", "starting_structure": "a calculated one from the Alexandria database"}, "values": {"filled_shells": {"Ni 3d": {"electrons_per_atom": 9.0, "centre_eV": -1.14, "lower_mark_eV": -1.8, "upper_mark_eV": -0.6}, "In 5s": {"electrons_per_atom": 1.3, "centre_eV": -5.61, "lower_mark_eV": -7.6, "upper_mark_eV": -2.1}, "In 5p": {"electrons_per_atom": 2.6, "centre_eV": -2.18, "lower_mark_eV": -5.7, "upper_mark_eV": -0.4}}, "states_at_the_fermi_level_per_eV_per_atom": 0.51, "mean_states_per_eV_per_atom_in_ranges_from_the_fermi_level": {"−1.5 to 0 eV": 1.24, "−0.3 to 0 eV": 0.54, "0 to 0.3 eV": 0.47, "0 to 1.5 eV": 0.42}, "shares_at_the_fermi_level_percent": {"In 5p": 44, "Ni 3d": 26, "Ca 3d": 21, "In 5s": 3, "the rest": 6}, "states_at_the_fermi_level_per_eV_per_atom_of_its_element": {"Ca 3d": 0.32, "Ni 3d": 0.79, "In 5s": 0.034, "In 5p": 0.45}}, "ground_state": {"method": "r²SCAN", "program": "our DFT code", "energy_above_hull_meV_per_atom": 101, "magnetic_order": "none"}, "notes_on_the_results": {"notes": ["Within 1.5 eV of the Fermi level the density of states, per eV and atom and averaged over about 0.1 eV, is highest (2.56) at −1.05 eV. It stays above half of that from −1.38 to −0.83 eV. Within 1.5 eV of the Fermi level it is lowest (0.34) at +0.60 eV."]}, "run_times": {"this_property": ["Our DFT code, r²SCAN single point with density of states, 2 runs (6 atoms, 400 k-points, 2,016-point k-mesh for the density of states): 29 to 31 s each on 16 vCPUs (AMD EPYC).", "Of these, the runs added for the analysis of the shells (methods run: r²SCAN) used 7.7 vCPU-minutes.", "Of these, the runs added for the analysis of the Fermi level (methods run: r²SCAN) used 8.3 vCPU-minutes.", "A calculation may also rest on runs that weren't added for it."]}}